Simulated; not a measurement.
{"formula": "Ca2TeS", "space_group": "R-3m", "property": "band gap", "method": {"name": "HSE06, without phonons or spin–orbit coupling, but for the values that name the coupling", "program": "dft", "known_error": "In our tests on 150 semiconductors to which it gave 1 to 4 eV, HSE06 missed the measured gap by 0.3 eV on average, and was up to about 1 eV too narrow in ionic ones."}, "notes": ["The change that spin–orbit coupling makes to the gap is from HSE06 made self-consistent with it.", "In our tests on 16 gaps under 4 eV, HSE06 with the coupling was 0.2 eV narrower than measured on average, and it can be 1 eV narrower in an ionic crystal.", "Coordinates of k are in the reciprocal axes of the conventional cell."], "values": {"band_gap_eV": 2.14, "gap_type": "indirect", "valence_top_at": "Γ", "conduction_bottom_at": "zone-boundary point k = (0, 0.5, 1)", "least_direct_gap_eV": 3.11, "least_direct_gap_at": "zone-boundary point k = (0, 0.5, 1)", "band_gap_with_spin_orbit_eV": 1.86, "least_direct_gap_with_spin_orbit_eV": 3.03}, "structure": {"cell": {"a": 4.237, "c": 20.943}, "sites": [["Ca", "6c", 0, 0, 0.2416], ["Te", "3a", 0, 0, 0], ["S", "3b", 0, 0, 0.5]], "relaxed_in": "r²SCAN+rVV10", "starting_structure": "a calculated one from the Alexandria database"}, "ground_state": {"method": "r²SCAN+rVV10", "program": "dft", "energy_above_hull_meV_per_atom": 52, "band_gap_eV": 1.68, "band_gap_with_spin_orbit_eV": 1.44, "magnetic_order": "none"}, "run_times": {"this_property": ["HSE06 single point with band energies (4 atoms, 108 k-points, bands at 1 k-point): 10 s on 16 vCPUs (AMD EPYC).", "HSE06 single point (4 atoms, 32 k-points): 7 s on 16 vCPUs (AMD EPYC).", "HSE06+SOC single point (4 atoms, 32 k-points): 16 s on 16 vCPUs (AMD EPYC).", "Together these used 8.8 vCPU-minutes."]}}